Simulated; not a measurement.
{"formula": "K2Cu2(SO4)3", "space_group": "P2_12_12_1", "property": "band gap", "method": {"name": "HSE06, without phonons or spin–orbit coupling", "program": "dft", "known_error": "In our tests on nine magnetic oxides of copper, HSE06's gap was always wider than the measured one, by 1.4 eV on average."}, "notes": ["The least direct gap is taken within one spin.", "Excitations within a partly filled d shell can absorb light far below this gap.", "Coordinates of k are in the reciprocal axes of the conventional cell.", "The remaining notes are on the crystal's structure and ground state.", "r²SCAN can choose the wrong magnetic order, or give one to a crystal that really has none."], "values": {"band_gap_eV": 3.59, "gap_type": "between opposite spins", "valence_top_at": "zone-boundary point k = (0.5, 0.5, 0)", "conduction_bottom_at": "zone-boundary point k = (0.5, 0, 0)", "least_direct_gap_eV": 3.81, "least_direct_gap_at": "zone-boundary point k = (0.5, 0, 0)", "sizes_of_the_largest_moments_within_atomic_spheres_μB": {"Cu": 0.79}}, "structure": {"cell": {"a": 4.802, "b": 11.906, "c": 18.827}, "sites": [["K", "4a", 0.1801, 0.1289, 0.4088], ["K", "4a", 0.1942, 0.1689, 0.8162], ["Cu", "4a", 0.2431, 0.1138, 0.0529], ["Cu", "4a", 0.2438, 0.485, 0.3425], ["S", "4a", 0.2089, 0.3792, 0.0471], ["S", "4a", 0.2339, 0.1401, 0.5995], ["S", "4a", 0.2454, 0.1176, 0.2184], ["O", "4a", 0.0342, 0.3599, 0.3788], ["O", "4a", 0.0474, 0.3915, 0.802], ["O", "4a", 0.0642, 0.1144, 0.6643], ["O", "4a", 0.0815, 0.0861, 0.1504], ["O", "4a", 0.1052, 0.8759, 0.4564], ["O", "4a", 0.1657, 0.0377, 0.2729], ["O", "4a", 0.1687, 0.2495, 0.5703], ["O", "4a", 0.1913, 0.7299, 0.5776], ["O", "4a", 0.1829, 0.051, 0.5455], ["O", "4a", 0.1903, 0.6067, 0.4737], ["O", "4a", 0.1886, 0.2334, 0.2365], ["O", "4a", 0.2023, 0.5318, 0.5951]], "relaxed_in": "r²SCAN", "starting_structure": "a measured one from the Crystallography Open Database"}, "ground_state": {"method": "r²SCAN", "program": "dft", "energy_above_hull_meV_per_atom": 0, "band_gap_eV": 1.0, "magnetic_order": "ferrimagnetic"}, "notes_on_the_results": {"notes": ["The valence top is in the spin of the negative moments, and the conduction bottom in the other.", "At their nearest, the two edges' k-points lie 0.26 Å⁻¹ apart.", "The remaining notes are on the crystal's structure and ground state.", "Its opposed Cu moments are equal, as in an antiferromagnet, and it counts as ferrimagnetic only because no symmetry relates their sites."]}, "run_times": {"this_property": ["HSE06 single point with band energies (76 atoms, 6 k-points, bands at 1 k-point, spin-polarised): 3.5 min on 32 vCPUs (Intel Xeon)."]}}